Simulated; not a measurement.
{"formula": "SrGaSn", "space_group": "P6_3/mmc", "property": "electron–phonon coupling and superconductivity", "method": {"name": "Harmonic phonons and their coupling to the electrons by linear response in PBEsol, with spin–orbit coupling, and then the isotropic Eliashberg equations, with an assumed μ* of 0.13, the conventional value (arXiv:cond-mat/9604124), which we take at the phonons' root mean square energy", "program": "dft", "known_error": "In our tests on 11 heavy superconductors it gave 0.4 to 3.4 times the measured transition temperatures, and typically 0.8 times."}, "notes": ["The mesh of phonons stands for a supercell 14 Å wide. The electrons' smearing of 0.4 eV, with which the phonons were calculated, can hide a weak charge-density wave. For the sums over the Fermi surface, the phonons and their coupling were interpolated onto a much denser mesh.", "A transition temperature of zero means that none was found down to 0.1 K.", "It's in PBEsol since we don't run r²SCAN's linear response with spin–orbit coupling."], "caution": "Some of these results are doubtful; see the notes after them.", "structure": {"cell": {"a": 4.56, "c": 18.935}, "sites": [["Sr", "2a", 0, 0, 0], ["Sr", "2b", 0, 0, 0.25], ["Ga", "4f", "1/3", "2/3", 0.1607], ["Sn", "4f", "1/3", "2/3", 0.6164]], "relaxed_in": "r²SCAN", "starting_structure": "a measured one from the Crystallography Open Database"}, "values": {"electron_phonon_coupling_lambda": 0.19, "lambda_by_the_element_that_moves": {"Sr": 0.06, "Ga": 0.06, "Sn": 0.07}, "three_lowest_branches_share_of_lambda_percent": 26, "most_strongly_coupled_share_of_the_zone_that_gives_half_of_lambda_percent": 21, "superconducting_temperature_K": 0.0, "superconducting_temperature_at_other_mu_star_K": {"0.10": 0, "0.16": 0}, "superconducting_temperature_anisotropic_K": 0.0, "sommerfeld_coefficient_with_phonon_enhancement_mJ_per_K2_per_mol_of_formula_units": 1.5, "states_of_both_spins_at_fermi_level_per_eV_per_atom": 0.18, "plasma_energy_eV": 2.0, "root_mean_square_fermi_speed_1e6_m_per_s": 0.49, "coupling_weighted_logarithmic_mean_phonon_energy_meV": 10, "coupling_weighted_root_mean_square_phonon_energy_meV": 13, "lambda_times_mean_square_phonon_energy_meV2": 32, "phonon_energy_below_which_half_of_lambda_lies_meV": 11, "highest_phonon_energy_meV": 24}, "ground_state": {"method": "r²SCAN", "program": "dft", "energy_above_hull_meV_per_atom": 0, "magnetic_order": "none"}, "notes_on_the_results": {"notes": ["The values aren't for the structure given, but for the one to which it relaxes again in PBEsol without spin–orbit coupling, where its volume is 3.5% smaller and its cell's proportions change by 4%.", "With an eighth of the points on the mesh for the Fermi surface, λ comes out 1% higher. The full mesh's density of states is within 3% of the converged one. The phonons' own mesh wasn't refined. The phonons were calculated directly at none of the wavevectors that would double the primitive cell, so an instability there could be missed."]}, "run_times": {"this_property": ["PBEsol single point, 2 runs (12 atoms): 6 s (50 k-points) and 12 s (363 k-points) on 4 vCPUs (AMD EPYC).", "PBEsol relaxation (12 atoms, 128 k-points, 6 steps): 14 s on 4 vCPUs (AMD EPYC).", "PBEsol+SOC DFPT electron–phonon coupling with its ground state, Boltzmann resistivity and Eliashberg equations (12 atoms, 72 k-points, 9-point q-mesh, 1,944-point fine k- and q-mesh): 97 min on 60 vCPUs (Intel Xeon).", "Together these used 97 vCPU-hours."]}}